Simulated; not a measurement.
{"fragment": "Mo(N(CH3)2)4", "formula": "MoC8H24N4", "face": "hexagonal MoSi₂(10-11)", "about": "Part of a network of reactions for the thermal atomic layer deposition of MoSi2 on itself. The slab was cut from the crystal at rev-vdW-DF2's lattice (a = 4.612, c = 6.600 Å), and is 6.8 Å thick, with its lowest 45% of atoms held and Si outermost. In rev-vdW-DF2 it had the lowest surface energy, by only 0.7%, of 24 endings of 6 low-index faces that aren't polar, each in its smallest cell, at chemical potentials midway between those of the film's equilibria with its two neighbouring solids. In rev-vdW-DF2's tests of this slab with Cl, CO and an adatom, a finer k-mesh than the energies' moved an energy of adsorption by up to 0.02 eV (1.5%), a wider cell (where the site was the same) by 0.02 eV (1.3%), and more held layers by 0.03 eV (2.0%), where the percentages are of those energies' mean size. The solid MoSi2 of a cycle's reactions is the usual form, against which this one's static energy is +0.028 eV an atom in rev-vdW-DF2. The film is taken to be this form of the crystal, though it may grow in another, or be amorphous.", "method": "Plane-wave PAW DFT. rev-vdW-DF2 made the structures and vibrations, from starts that learned potentials proposed, and r²SCAN+rVV10, optB88-vdW and RPBE are single points on those structures. optB88-vdW is close kin to rev-vdW-DF2, so their agreement shows little, and RPBE has no dispersion, so it binds large fragments too weakly. A star marks what is adsorbed. Each fragment is alone in its cell on a clean face, where a film that grows is crowded and rough. Energies are electronic, with no zero-point energy unless they say so. The slab is Mo30Si70, with its lowest 45 atoms held, in a cell of 1.78 nm² by 25 Å, with a dipole correction. Its k-mesh is 2×2 shifted for structures and 2×2 shifted for energies, which are extrapolated from a Gaussian smearing of 0.2 eV. Each energy had a search for lower electronic states. rev-vdW-DF2's also tested for a magnet, and the other methods have spin only where it found one. Free molecules and solids were relaxed in rev-vdW-DF2 too, in cells and meshes of their own, and each method has one cutoff for them and the slab. Atoms count as bonded within 1.22 times the sum of their covalent radii plus 0.1 Å, and hollows of different stacking aren't told apart. Wavenumbers are with the slab held still, so by the reduced mass the stretch of a bond to one of its atoms is too low, by up to about half where that atom is much the lighter.", "search": "The learned potential PET-MAD relaxed 112 starts, which were made by bringing the free molecule down onto the face, and as that could put its centre on the slab, 72 more that were docked. It then tried 96 changes to the lowest. Another learned potential relaxed 144 more starts. DFT relaxed 4 of the proposed structures.", "known_errors": ["Against 9 binding energies of H, O and small molecules on Ru, Rh and Ir, derived from measurements, the mean absolute error was 0.33 eV (29% of the mean size) in rev-vdW-DF2, 0.49 (43%) in r²SCAN+rVV10, 0.33 (29%) in optB88-vdW and 0.29 (25%) in RPBE. In rev-vdW-DF2, all of them were too strong. RPBE's error is mostly that of NH₃ and two alkanes, which it binds too weakly or not at all. In rev-vdW-DF2, 7 differences between them of over 0.2 eV (0.61 on average) were 25% off, and 100% had the right sign. So rev-vdW-DF2 missed our pass mark (0.2 eV and 25%, with differences under 50% off and 85% right in sign). Trends between faces are barely tested. No measured case had a halogen, a precursor or a large ligand, or was on Mo or a compound.", "In all 26 whole reactions that were checked against tabulated enthalpies (of metal halides, carbonyls and RuO₄), all four methods put the way from the gaseous precursor to the film too far uphill, by a mean 1.6 to 1.9 eV a molecule (47% to 57% of the mean size). Their spread doesn't show this error, and how it's shared among the steps is unknown.", "A random 75 early fragments were searched again, about three times as hard and from another seed. In rev-vdW-DF2 that found a state over 0.1 eV lower (3% of a mean formation energy) in 6 of them, by at most 0.8 eV. The larger ones among them had had about 50 to 65 starts on PET-MAD, where later ones have 112."], "adsorption_energy_eV": {"reaction": "Mo(N(CH3)2)4(g) → Mo(N(CH3)2)4*", "rev-vdW-DF2": -2.5, "r²SCAN+rVV10": -2.89, "optB88-vdW": -2.49, "RPBE": 0.35, "range": "3.24 eV, 157% of their mean size (0.40 eV without RPBE)", "signs": "differ, but only by RPBE's"}, "formation_energy_eV": {"reaction": "Mo(solid) + 8 CH4(g) + 4 NH3(g) → Mo(N(CH3)2)4* + 10 H2(g)", "rev-vdW-DF2": 6.7, "r²SCAN+rVV10": 7.35, "optB88-vdW": 6.34, "RPBE": 11.29, "range": "4.95 eV, 62% of their mean size (1.01 eV without RPBE)", "signs": "agree"}, "desorption": {"about": "Whole, by detailed balance with an ideal gas, assuming that every collision sticks with no barrier, on 15 sites a nm². It may react sooner. The adsorbate's atoms vibrate harmonically on a rigid slab, with imaginary modes and those under 50 cm⁻¹ raised to that, which understates the entropy of what is loosely bound.", "°C": [200, 300, 400], "rev-vdW-DF2_zero_point_change_on_adsorbing_eV": 0.21, "free_energy_of_adsorption_at_10_Pa_eV": {"rev-vdW-DF2": [-0.51, -0.13, 0.26], "r²SCAN+rVV10": [-0.9, -0.51, -0.12], "optB88-vdW": [-0.49, -0.11, 0.28]}, "log10_rate_constant_per_s": {"rev-vdW-DF2": [-1.8, 2.5, 5.6], "r²SCAN+rVV10": [-5.9, -0.8, 2.7], "optB88-vdW": [-1.6, 2.7, 5.7], "range": [4.3, 3.5, 3.0]}, "unbound_at_this_structure_or_too_weakly_bound_for_a_rate_in": ["RPBE"]}, "in_rev-vdW-DF2": {"bonded": "Mo to 3 Si; N to 1 Si (×2)", "bonds_to_the_slab_Å": {"Mo1–Si(s)": [2.56, 2.63, 3.15], "N24–Si(s)": [1.83], "N33–Si(s)": [1.83]}, "own_bonds_Å": {"Mo1–N6": 1.99, "C2–N6": 1.46, "N6–C7": 1.46, "Mo1–N15": 1.99, "C11–N15": 1.45, "N15–C16": 1.46, "Mo1–N24": 2.42, "C20–N24": 1.49, "N24–C25": 1.49, "Mo1–N33": 2.39, "C29–N33": 1.48, "N33–C34": 1.47}, "bader_charge_e": -0.71, "bader_charges_e": {"Mo1": 1.35, "C2": 0.32, "N6": -1.03, "C7": 0.33, "C11": 0.32, "N15": -1.02, "C16": 0.33, "C20": 0.28, "N24": -1.35, "C25": 0.29, "C29": 0.29, "N33": -1.34, "C34": 0.31}, "work_function_eV": {"clean": 5.08, "with_it": 3.69}, "largest_move_of_a_slab_atom_Å": 0.56, "wavenumbers_cm-1": "51 60 76 86 106 122 128 146 158 162 176 196 208 225 230 245 246 252 267 271 287 289 305 310 312 323 333 341 353 359 363 383 404 422 444 523 538 542 546 876 887 923 927 992 1004 1010 1014 1046 1049 1070 1073 1084 1093 1093 1099 1113 1126 1127 1130 1185 1195 1208 1211 1369 1374 1377 1378 1392 1394 1398 1402 1408 1411 1414 1417 1419 1423 1426 1434 1434 1437 1438 1446 1448 1458 1460 1465 2857 2858 2872 2876 2897 2898 2904 2913 2913 2914 2917 2918 2960 2976 2984 2990 3012 3014 3021 3034 3039 3043 3046 3056", "poses_and_their_eV_above_it_on_the_structures_mesh": [["Mo to 3 Si; N to 1 Si (×2)", 0.0], ["Mo to 3 Si; N to 1 Si (×2)", 0.09], ["Mo to 1 Mo and 3 Si; N to 1 Si (×2)", 0.18]], "structure_Å": "Mo1 0.00 0.00 1.59; C2 1.85 2.12 2.99; H3 2.58 1.84 3.78; H4 1.52 3.15 3.20; H5 2.35 2.12 2.01; N6 0.69 1.23 3.00; C7 0.08 1.30 4.32; H8 -0.88 0.78 4.35; H9 0.75 0.86 5.08; H10 -0.09 2.36 4.61; C11 -2.13 -2.15 2.39; H12 -1.88 -3.23 2.37; H13 -2.56 -1.89 1.41; H14 -2.90 -2.01 3.17; N15 -0.94 -1.38 2.67; C16 -0.44 -1.75 3.99; H17 0.52 -1.29 4.22; H18 -0.34 -2.85 4.07; H19 -1.17 -1.45 4.77; C20 -1.79 2.75 2.34; H21 -0.79 3.15 2.13; H22 -2.55 3.46 1.96; H23 -1.91 2.67 3.43; N24 -1.97 1.41 1.72; C25 -3.13 0.80 2.41; H26 -3.98 1.50 2.41; H27 -2.86 0.56 3.45; H28 -3.45 -0.12 1.91; C29 1.74 -2.84 2.17; H30 0.81 -3.25 1.76; H31 1.74 -2.93 3.26; H32 2.59 -3.43 1.77; N33 1.92 -1.42 1.78; C34 3.07 -0.89 2.53; H35 2.85 -0.89 3.61; H36 3.96 -1.53 2.35; H37 3.33 0.12 2.21; Si(s) 0.17 0.80 -0.91; Si(s) -2.24 1.43 -0.09; Si(s) 1.68 -1.10 -0.01"}, "run_times": ["a search for a fragment's poses with the learned potential PET-MAD (137 atoms): 2,575 s on 16 vCPUs (AMD EPYC).", "relaxations with a learned potential, and not DFT (137 atoms): 41 s on one shared H100.", "rev-vdW-DF2 relaxation of a slab, 5 runs (100 to 137 atoms): 159 to 2,347 s each on 16 vCPUs (AMD EPYC, Intel Xeon).", "rev-vdW-DF2 single point on a slab, with a search for lower electronic states, 3 runs (100 to 137 atoms): 22 to 893 s each on 16 vCPUs (AMD EPYC, Intel Xeon).", "r²SCAN+rVV10 single point on a slab, with a search for lower electronic states, 2 runs (100 to 137 atoms): 117 to 150 s each on 16 vCPUs (AMD EPYC, Intel Xeon).", "optB88-vdW single point on a slab, with a search for lower electronic states, 2 runs (100 to 137 atoms): 34 to 135 s each on 16 vCPUs (AMD EPYC, Intel Xeon).", "RPBE single point on a slab, with a search for lower electronic states, 2 runs (100 to 137 atoms): 27 to 56 s each on 16 vCPUs (AMD EPYC).", "rev-vdW-DF2 force constants of an adsorbate by finite differences in the DFT code, 7 runs (137 atoms): 539 to 3,496 s each on 16 vCPUs (AMD EPYC, Intel Xeon)."]}